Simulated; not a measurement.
{"formula": "Cd2SiO4", "space_group": "Fddd", "property": "relaxed structure and ground state", "method": {"name": "r²SCAN+D3", "program": "dft", "in_general": "The crystal is relaxed with density functional theory in a plane-wave PAW code, using r²SCAN+D3, with spin. That is r²SCAN, a meta-GGA functional, with the D3(BJ) correction for dispersion forces. DFT starts from a learned potential's guess (PET-MAD or PET-OMat) where that lies near the starting structure, and from the starting structure too where the guess goes far. A few collinear magnetic orders are tried wherever a moment survives, and the relaxation keeps the starting symmetry unless such an order lowers it. All this is at 0 K, for perfectly ordered crystals, without zero-point energy, spin–orbit coupling or a Hubbard U. D3 adds an attraction between pairs of atoms, whose strength goes by their elements and their numbers of neighbours. It is used with Becke–Johnson damping and without its three-body term. D4 has one, but its pair terms differ too, since they depend on charges and have other fitted numbers. In the binding between layers, chains or molecules, that difference outweighed the triples in about half of 38 crystals that we compared. For some elements the pairs' strength can change abruptly with the number of neighbours, which put steps of up to 75 meV per atom in the energies of their measured crystals as we scaled the cells. Such steps turned up with Cr, Mn, Fe, Co, Ni, Ge, Mo, Tc, Ru, Pd, In, Sn, W, Re, Tl and Pb, though seldom with some of them."}, "structure": {"origin_choice": 2, "cell": {"a": 5.988, "b": 9.755, "c": 11.857}, "sites": [["Cd", "16f", 0.125, 0.4415, 0.125], ["Si", "8a", 0.125, 0.125, 0.125], ["O", "32h", 0.0309, 0.2704, 0.4488]], "relaxed_in": "r²SCAN+D3", "starting_structure": "a calculated one from the Materials Project", "before_relaxation": {"space_group": "Fddd", "origin_choice": 2, "cell": {"a": 6.018, "b": 9.836, "c": 11.923}, "sites": [["Cd", "16f", 0.125, 0.4408, 0.125], ["Si", "8a", 0.125, 0.125, 0.125], ["O", "32h", 0.0307, 0.2712, 0.4487]]}}, "values": {"volume_Å3_per_atom": 12.37, "density_g_per_cm3": 6.08, "formation_energy_eV_per_atom": -2.101, "band_gap_eV": 2.22, "least_direct_gap_eV": 2.33, "magnetic_order": "none"}, "notes_on_the_results": {"notes": ["Relaxed Cd₂SiO₄: space group Fddd, 14 atoms in the primitive cell, 12.37 Å³ per atom, 6.08 g/cm³", "Neighbours: Cd has 6 O (2 at 2.20, 2 at 2.37 and 2 at 2.43 Å) [distorted CdO₆ trigonal prism]. Si has 4 O at 1.64 Å [SiO₄ tetrahedron, angles 103 to 115°]. O has 1 Si at 1.64 Å and 3 Cd (1 at 2.20, 1 at 2.37 and 1 at 2.43 Å). The shortest Cd–Si distance is 3.09 Å and Cd–Cd 3.26 Å.", "Formation energy: −2.101 eV per atom, from hcp Cd (space group P6_3/mmc), Si (space group Fd-3m) and O₂ molecules.", "Magnetism: no moments survive from a start with parallel spins.", "Band gap (r²SCAN+D3): 2.22 eV, indirect, from a point near k = (0, 0, 0.67) to Γ. The least direct gap is 2.33 eV, at Γ. Here k is in the reciprocal axes of the conventional cell."]}, "run_times": {"this_calculation": ["r²SCAN+D3 single point, 2 runs (14 atoms): 8 s (63 k-points, spin-polarised) and 14 s (245 k-points) on 4 vCPUs (Intel Xeon).", "r²SCAN+D3 relaxation (14 atoms, 63 k-points, 7 steps): 7 s on 4 vCPUs (AMD EPYC).", "r²SCAN+D3 single point with band energies (14 atoms, 63 k-points, bands at 89 k-points): 6 s on 16 vCPUs (Intel Xeon).", "r²SCAN+D3 single point with band energies (14 atoms, 63 k-points, bands at 12 k-points): 7 s on 4 vCPUs (Intel Xeon).", "s-dftd3, D3 dispersion energies at several volumes (14 atoms): 2 s on 4 vCPUs (AMD EPYC).", "Together these used 4.1 vCPU-minutes."]}}